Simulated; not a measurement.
{"material": "YAu on Ge(001)", "family": "metallic compounds on silicon and germanium", "design": {"semiconductor": "Ge", "face": "(001)", "contact": "YAu"}, "name": "YAu on Ge(001)", "semiconductor": "Ge", "semiconductor_face": "(001)", "contact": "YAu", "contact_structure": "relaxed from COD 1510318", "contact_space_group": "Pm-3m", "spin": "none, so any magnetic order is left out", "terminating_element": null, "segregated_element": null, "method": "Periodic cells of alternating semiconductor and contact, each with two interfaces and its own orientation of the contact, which takes the strain. The learned potential PET-MAD chose each cell's endings and arrangement. Our DFT code then relaxed all but the semiconductor's middle in r²SCAN (PAW, 480 eV). A barrier joins r²SCAN's Fermi level to the bulk's HSE06 band edges through the electrostatic potential in that middle, with spin–orbit coupling in the valence edge. It and the interface energy are means of the cell's two interfaces. The interface energy is against the bulk semiconductor and the strained contact, whose strain energy is the learned potential's, at the chemical potentials given, which are in the middle of any range that is left free, and against the pure element for any added atoms. That with no reservoir has each cell at the potentials that favour it least, of those that the two crystals allow. A relaxation has settled once its forces are under 0.12 eV/Å and the next step promises under 0.03 eV, or once they are under 0.35 eV/Å and two steps have gained under 0.03 eV.", "check_against_measurements": {"summary": "This method failed its comparison with measurements on such contacts. Against published barriers of 12 compound contacts on Si and Ge, half of them sputtered nitrides and most with one reading, it was 0.30 eV off (root mean square). The difference between two contacts was 0.36 eV off, which is worse than the 0.26 eV of predicting none, and had the right sign in only 7 of 18 pairs that differ by 0.2 eV or more. Three of the nitrides, including the worst miss, had an amorphous layer at the interface, which the calculation lacks, but it fails without them too. SiGe and interface energies are unchecked. So these values are this method's, and aren't known to be a real contact's.", "properties": {}}, "known_limit": "In the comparison with measurements, six of the seven contacts on Ge whose electron barriers were calculated under 0.35 eV measure 0.49 to 0.60 eV. So a low calculated electron barrier on Ge, or a high one for holes, is probably not a real contact's.", "notes": ["every interface is clean and at 0 K; the search lets the outer 3 to 4 Å of each crystal mix, which for a reactive metal can take up most or all of the contact, as that may be only 11 Å thick", "the search is short and can miss the lowest arrangement, and the barriers have no image lowering or band bending", "the k-mesh is shifted to leave out the zone's centre, so states at a band's very edge aren't sampled; a negative barrier means that the Fermi level lies in the band, and its size is rough", "VASP supplied the band edges' small steps from the k-mesh to the true extrema, and the spin–orbit shift"], "caution": "Some of these results are doubtful; see the notes after them.", "electron_barrier_eV": 0.34, "hole_barrier_eV": 0.31, "hse06_band_gap_eV": 0.65, "interface_energy_J_per_m2": -0.22, "interface_energy_with_no_reservoir_J_per_m2": 0.59, "values_are": "means over the cells", "cells_without_a_result": 0, "barrier_standard_error_eV": 0.15, "barrier_standard_error_is": "from the difference between a cell's two interfaces", "chemical_potentials_against_the_elements_eV": {"Ge": 0.0, "Y": -0.94, "Au": -0.94}, "cells": [{"contact_face": "(100)", "contact_strains_percent": [0.1, 0.1], "area_angstrom2": 64.4, "formula": "Au20Ge59Y27", "electron_barrier_eV": 0.34, "hole_barrier_eV": 0.31, "interface_energy_J_per_m2": -0.22, "rough_electron_barriers_at_the_semiconductors_upper_and_lower_faces_from_the_field_in_its_middle_eV": [0.19, 0.5], "depth_of_the_deepest_atom_whose_bonding_differs_from_the_bulks_angstrom": 4.3, "k_mesh": [4, 4, 1], "largest_force_eV_per_angstrom": 0.091, "relaxation_settled": true, "thickest_mixed_layer_angstrom": 4.4, "contact_atoms": 47, "contact_atoms_over_3.6_angstrom_from_the_semiconductors": 22, "structure_from_the_learned_potential": {"lattice_angstrom": [[8.027, 0.0, 0.0], [0.0, 8.027, 0.0], [3.309, 2.292, 37.786]], "species": ["Au", "Au", "Au", "Au", "Au", "Ge", "Ge", "Y", "Y", "Y", "Y", "Ge", "Ge", "Ge", "Ge", "Ge", "Ge", "Y", "Ge", "Ge", "Ge", "Ge", "Ge", "Ge", "Ge", "Ge", "Ge", "Ge", "Ge", "Ge", "Ge", "Ge", "Ge", "Ge", "Ge", "Ge", "Ge", "Ge", "Ge", "Ge", "Ge", "Ge", "Ge", "Ge", "Ge", "Ge", "Ge", "Ge", "Ge", "Ge", "Ge", "Ge", "Ge", "Ge", "Ge", "Ge", "Ge", "Ge", "Ge", "Ge", "Ge", "Ge", "Y", "Y", "Y", "Ge", "Ge", "Ge", "Y", "Ge", "Ge", "Y", "Y", "Y", "Ge", "Ge", "Au", "Au", "Au", "Au", "Au", "Y", "Y", "Y", "Y", "Y", "Au", "Au", "Au", "Au", "Au", "Y", "Y", "Y", "Y", "Y", "Au", "Au", "Au", "Au", "Au", "Y", "Y", "Y", "Y", "Y"], "cartesian_positions_angstrom": [[4.338, 2.729, -13.69], [7.644, 4.584, -13.453], [6.007, 7.997, -13.614], [1.552, 1.262, -13.302], [2.238, 5.944, -12.714], [6.465, 2.237, -12.099], [6.169, 6.184, -11.705], [3.918, 8.246, -11.575], [8.204, 8.098, -10.852], [4.198, 4.045, -11.12], [8.101, 4.182, -10.589], [2.138, 2.125, -10.114], [2.436, 6.148, -9.926], [5.829, 1.548, -9.714], [5.955, 3.755, -8.572], [2.158, 0.185, -8.427], [2.144, 4.043, -8.437], [5.569, 6.651, -8.863], [7.872, -0.062, -7.396], [4.215, 0.234, -7.056], [8.012, 3.971, -7.115], [4.09, 4.086, -6.973], [4.018, 6.185, -5.656], [4.014, 2.093, -5.578], [0.004, 6.069, -5.751], [-0.015, 1.879, -5.778], [6.02, 2.007, -4.257], [6.02, 6.02, -4.257], [2.007, 2.007, -4.257], [2.007, 6.02, -4.257], [6.02, 4.013, -2.838], [6.02, 8.027, -2.838], [2.007, 4.013, -2.838], [2.007, 8.027, -2.838], [0.0, 0.0, -1.419], [0.0, 4.013, -1.419], [4.013, 0.0, -1.419], [4.013, 4.013, -1.419], [0.0, 2.007, 0.0], [0.0, 6.02, 0.0], [4.013, 2.007, 0.0], [4.013, 6.02, 0.0], [2.007, 6.02, 1.419], [2.007, 2.007, 1.419], [6.02, 6.02, 1.419], [6.02, 2.007, 1.419], [2.007, 8.027, 2.838], [2.007, 4.013, 2.838], [6.02, 8.027, 2.838], [6.02, 4.013, 2.838], [4.013, 4.013, 4.257], [4.013, 0.0, 4.257], [8.027, 4.013, 4.257], [8.027, 0.0, 4.257], [4.05, 6.009, 5.696], [4.042, 1.975, 5.703], [7.888, 5.989, 5.725], [8.077, 2.033, 5.719], [2.009, 5.562, 6.984], [6.051, 1.49, 7.089], [2.062, 1.524, 7.126], [5.892, 5.852, 7.343], [7.98, 3.913, 8.319], [0.189, 7.771, 8.241], [3.985, 3.615, 8.297], [6.35, 1.78, 9.564], [2.452, 6.032, 9.395], [1.65, 1.975, 9.647], [5.259, 7.071, 10.025], [0.035, 5.847, 10.569], [4.059, 1.752, 10.802], [2.315, 4.056, 11.654], [1.814, -0.049, 11.752], [6.407, 3.631, 11.848], [4.428, 5.868, 12.499], [6.717, 6.872, 12.757], [6.042, 1.148, 13.523], [0.226, 5.038, 13.754], [1.214, 2.217, 13.821], [4.384, 3.565, 14.063], [2.706, 6.678, 14.24], [0.283, 7.726, 15.359], [5.319, 6.018, 15.473], [2.09, 4.343, 15.812], [6.931, 2.922, 15.583], [3.66, 1.15, 15.422], [2.798, 6.904, 17.303], [-0.395, 5.393, 17.364], [4.561, 3.621, 17.416], [1.268, 1.846, 17.242], [6.081, 0.401, 17.412], [0.476, 7.678, 19.215], [5.217, 6.05, 19.156], [2.049, 4.473, 19.223], [6.965, 2.862, 19.085], [3.665, 1.23, 19.129], [2.734, 7.056, 21.132], [-0.279, 5.332, 21.002], [4.456, 3.632, 20.85], [1.413, 1.956, 21.056], [6.068, 0.388, 20.857], [0.356, 7.739, 23.1], [5.319, 6.121, 22.806], [2.2, 4.527, 22.69], [6.864, 2.782, 22.495], [3.783, 1.261, 22.89]]}, "structure_relaxed_in_r2scan": {"lattice_angstrom": [[8.027, 0.0, 0.0], [0.0, 8.027, 0.0], [3.309, 2.274, 37.838]], "species": ["Au", "Au", "Au", "Au", "Au", "Ge", "Ge", "Y", "Y", "Y", "Y", "Ge", "Ge", "Ge", "Ge", "Ge", "Ge", "Y", "Ge", "Ge", "Ge", "Ge", "Ge", "Ge", "Ge", "Ge", "Ge", "Ge", "Ge", "Ge", "Ge", "Ge", "Ge", "Ge", "Ge", "Ge", "Ge", "Ge", "Ge", "Ge", "Ge", "Ge", "Ge", "Ge", "Ge", "Ge", "Ge", "Ge", "Ge", "Ge", "Ge", "Ge", "Ge", "Ge", "Ge", "Ge", "Ge", "Ge", "Ge", "Ge", "Ge", "Ge", "Y", "Y", "Y", "Ge", "Ge", "Ge", "Y", "Ge", "Ge", "Y", "Y", "Y", "Ge", "Ge", "Au", "Au", "Au", "Au", "Au", "Y", "Y", "Y", "Y", "Y", "Au", "Au", "Au", "Au", "Au", "Y", "Y", "Y", "Y", "Y", "Au", "Au", "Au", "Au", "Au", "Y", "Y", "Y", "Y", "Y"], "cartesian_positions_angstrom": [[4.336, 2.778, -13.712], [7.616, 4.541, -13.466], [6.031, 8.03, -13.615], [1.511, 1.203, -13.369], [2.204, 5.88, -12.681], [6.473, 2.25, -12.176], [6.196, 6.187, -11.721], [3.888, 8.26, -11.62], [8.203, 8.13, -10.862], [4.207, 4.043, -11.098], [8.098, 4.162, -10.589], [2.134, 2.109, -10.09], [2.419, 6.166, -9.923], [5.851, 1.624, -9.803], [5.976, 3.776, -8.552], [2.109, 0.178, -8.387], [2.144, 4.056, -8.439], [5.571, 6.672, -8.92], [7.824, -0.06, -7.38], [4.215, 0.218, -7.092], [8.02, 3.976, -7.089], [4.095, 4.064, -6.964], [4.02, 6.182, -5.669], [4.009, 2.06, -5.582], [0.01, 6.076, -5.74], [-0.01, 1.876, -5.77], [6.02, 2.007, -4.257], [6.02, 6.02, -4.257], [2.007, 2.007, -4.257], [2.007, 6.02, -4.257], [6.02, 4.013, -2.838], [6.02, 8.027, -2.838], [2.007, 4.013, -2.838], [2.007, 8.027, -2.838], [0.0, 0.0, -1.419], [0.0, 4.013, -1.419], [4.013, 0.0, -1.419], [4.013, 4.013, -1.419], [0.0, 2.007, 0.0], [0.0, 6.02, 0.0], [4.013, 2.007, 0.0], [4.013, 6.02, 0.0], [2.007, 6.02, 1.419], [2.007, 2.007, 1.419], [6.02, 6.02, 1.419], [6.02, 2.007, 1.419], [2.007, 8.027, 2.838], [2.007, 4.013, 2.838], [6.02, 8.027, 2.838], [6.02, 4.013, 2.838], [4.013, 4.013, 4.257], [4.013, 0.0, 4.257], [8.027, 4.013, 4.257], [8.027, 0.0, 4.257], [4.074, 6.018, 5.709], [4.061, 1.99, 5.693], [7.897, 5.972, 5.725], [8.094, 2.029, 5.72], [2.022, 5.551, 6.995], [6.069, 1.47, 7.052], [2.078, 1.472, 7.117], [5.916, 5.842, 7.37], [8.001, 3.917, 8.327], [0.141, 7.781, 8.282], [3.991, 3.612, 8.303], [6.316, 1.792, 9.514], [2.399, 6.031, 9.428], [1.682, 1.933, 9.627], [5.176, 7.087, 9.968], [-0.002, 5.829, 10.61], [4.063, 1.749, 10.791], [2.327, 4.018, 11.643], [1.875, -0.064, 11.759], [6.314, 3.655, 11.809], [4.39, 5.881, 12.46], [6.682, 6.852, 12.713], [6.079, 1.143, 13.508], [0.254, 5.042, 13.667], [1.255, 2.196, 13.851], [4.33, 3.542, 14.067], [2.69, 6.663, 14.238], [0.263, 7.725, 15.341], [5.324, 5.988, 15.396], [2.058, 4.336, 15.801], [6.927, 2.944, 15.545], [3.696, 1.137, 15.45], [2.816, 6.887, 17.302], [-0.384, 5.365, 17.406], [4.568, 3.624, 17.42], [1.243, 1.834, 17.22], [6.088, 0.427, 17.437], [0.476, 7.679, 19.22], [5.224, 6.063, 19.139], [2.064, 4.484, 19.223], [6.964, 2.846, 19.078], [3.657, 1.248, 19.164], [2.724, 7.059, 21.129], [-0.335, 5.326, 20.972], [4.489, 3.635, 20.878], [1.414, 1.945, 21.11], [6.073, 0.407, 20.878], [0.328, 7.764, 23.13], [5.3, 6.113, 22.843], [2.192, 4.52, 22.675], [6.864, 2.826, 22.535], [3.787, 1.2, 22.952]]}}], "notes_on_the_results": {"notes": ["at electron barriers under 0.28 eV the Fermi level is inside r²SCAN's own conduction band, whose electrons may hold the barrier up", "in its cell the two crystals have mixed, so the interface isn't abrupt: the barrier there is that of the mixed layer found, and not of the contact's own crystal and face, and the interface energy includes the heat of that reaction, as far as this thin cell and short search let it go", "the search could add or remove atoms at the chemical potentials given, as if from a reservoir, and the interface energy includes what that gained; had the two crystals been their only source, with pure elements left over, the same cells would give 0.59 J/m², or less if those elements reacted in turn"]}, "run_times": ["structure search with the learned potential PET-MAD (106 atoms): 504 s on 16 vCPUs (AMD EPYC).", "r²SCAN relaxation in our DFT code (106 atoms): 253 s on 16 vCPUs (Intel Xeon).", "r²SCAN single point in our DFT code (106 atoms): 408 s on 16 vCPUs (AMD EPYC)."]}